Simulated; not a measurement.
{"formula": "Cd2MnS3", "space_group": "Cm", "property": "altermagnetism and spin splitting", "method": {"name": "r²SCAN", "program": "dft", "known_error": "Its classing of a given order agreed with a second analysis for all 137 antiferromagnets in our tests, so it is as sure as the calculated order and structure."}, "notes": ["These values belong to the calculated collinear order, which may well not be the real one, and another order would have others.", "The remaining notes are on the crystal's structure and ground state.", "A non-collinear magnetic order, of which none was calculated, may be lower.", "r²SCAN can choose the wrong magnetic order, or give one to a crystal that really has none."], "caution": "The crystal's structure or ground state is in some doubt; see the notes after the results.", "structure": {"cell": {"a": 15.1, "b": 4.083, "c": 9.72, "beta": 105.23}, "sites": [["Cd", "2a", 0, 0, 0], ["Cd", "2a", 0.0569, 0, 0.6052], ["Cd", "2a", 0.3316, 0, 0.6628], ["Cd", "2a", 0.6688, 0, 0.3255], ["Mn", "2a", 0.3885, 0, 0.2676], ["Mn", "2a", 0.7253, 0, 0.9408], ["S", "2a", 0.209, 0, 0.7996], ["S", "2a", 0.2699, 0, 0.3942], ["S", "2a", 0.537, 0, 0.4432], ["S", "2a", 0.6023, 0, 0.0582], ["S", "2a", 0.871, 0, 0.1257], ["S", "2a", 0.9308, 0, 0.7335]], "relaxed_in": "r²SCAN", "starting_structure": "a calculated one from the Materials Project"}, "values": {"is_altermagnet": false, "largest_spin_moment_within_a_sphere_μB": 4.22}, "ground_state": {"method": "r²SCAN", "program": "dft", "energy_above_hull_meV_per_atom": 13, "magnetic_order": "antiferromagnetic"}, "notes_on_the_results": {"notes": ["In the calculated order, spins are opposed in half of the Mn1–Mn2 pairs at 4.03 Å and in all of the Mn1–Mn1 pairs at 4.08 Å. An element's sites are numbered as they come in the structure. The real crystal's pattern can be another.", "It isn't an altermagnet, since a translation takes one spin's atoms to the other's, which makes the two spins' bands the same at every k-point. None of the orders that were searched is one.", "The remaining notes are on the crystal's structure and ground state.", "In its magnetic order, a distortion shifts atoms by up to 0.02 Å, which is averaged out in the structure that is given.", "Without a U, the gap in r²SCAN of a compound with moments on an open d shell can be several times too narrow."]}}